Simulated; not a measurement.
{"formula": "Mg3(BO3)F3", "space_group": "P6_3/m", "property": "point defect", "of": {"defect": "interstitial O"}, "method": {"name": "r²SCAN supercell at one k-point, searched from several starting structures in PBEsol, corrected for its size, and set against HSE06's band edges", "program": "VASP 6.6.1, with our DFT code for the band edges and the permittivity, and pydefect 0.10.1 for the correction"}, "notes": ["Charges from +2 to −2 were calculated, in a supercell of 120 atoms whose images lie 10.8 Å apart. There, at one mean-value k-point, away from Γ, VASP relaxed 26 defect structures with PBEsol, and then, with r²SCAN, the best at each charge that the defect held. A relaxation stops, often at its first step in the second functional, once it is predicted to gain under 4 meV more in the first or 8 meV in the second, and that gain is counted. One that runs out of steps may have up to 50 meV left. The size correction (after Kumagai and Oba) uses a static permittivity of 5.3 to 5.6 by axis.", "Each charge's spin was chosen at a k-point that splits degenerate levels, and in PBEsol unless another came close there, so a higher one may be the true one. Only its likeliest places were calculated, so a lower one may have been missed. Only the nearest neighbours are listed, so longer bonds may be left out.", "The remaining notes are on the crystal's structure and ground state.", "The gap in r²SCAN is typically 20 to 30% too narrow, by our tests."], "caution": "Some of these results are doubtful; see the notes after them.", "structure": {"cell": {"a": 8.806, "c": 3.088}, "sites": [["Mg", "6h", 0.367, 0.0299, 0.25], ["B", "2c", "1/3", "2/3", 0.25], ["O", "6h", 0.1545, 0.6042, 0.25], ["F", "6h", 0.3, 0.2101, 0.25]], "relaxed_in": "r²SCAN", "starting_structure": "a calculated one from the Materials Project"}, "values": {"stable_charges": null, "transition_levels": null, "formation_energy_with_fermi_level_at_valence_band_top_eV": null, "formation_energy_with_fermi_level_in_mid_gap_eV": null}, "ground_state": {"method": "r²SCAN", "program": "our DFT code", "energy_above_hull_meV_per_atom": 0, "magnetic_order": "none"}, "notes_on_the_results": {"notes": ["The band edges are HSE06's, by our DFT code, 7.6 eV apart. Aligned by the mean electrostatic potential, HSE06's valence-band top lies 0.94 eV below r²SCAN's, and its conduction-band bottom 0.24 eV above r²SCAN's, whose gap is 6.41 eV with the supercell's settings. Unless it is said below, a deep level stays put while those edges move, so its depth changes by that edge's shift.", "The defect's levels aren't settled, since at a charge of +2 and −2 a run didn't finish or didn't settle.", "The study goes on without counting those runs of the defect, so none of the numbers below is settled. That leaves no calculated state at a charge of +2, though one there may be stable. It may lie far lower, so any formation energy below may be far too high, and any charge beyond those that were calculated is a guess. As the Fermi level rises through the gap, the defect's charge goes from +1 to 0, then −2. (+1/0) lies 1.10 eV above the valence-band top and 6.48 eV below the conduction-band bottom. (0/−2) lies 4.49 eV above the valence-band top and 3.10 eV below the conduction-band bottom. It takes more than one electron at once, but there the charge −1 lies 0.02 eV higher, so near that a negative U isn't shown.", "At a charge of −2, it has 4 Mg at 1.86 to 2.06 Å, and one F atom has moved 1.3 Å away from it. At a charge of 0, it has 1 O at 1.42 Å. At a charge of +1, with one unpaired electron and 77% of the atoms' spin on two O, it has 1 O at 1.35 Å and 1 B at 1.46 Å.", "Formation energy, not settled: 3.71 eV with the Fermi level in mid-gap (2.61 eV at the valence-band top and −2.49 eV at the conduction-band bottom), under the conditions of growth that favour the defect most, with a chemical potential, counted from the element at 0 K, of −1.10 eV for O, in equilibrium with O₂ gas at 1000 K and 1 bar. Under the conditions that favour it least, it costs 3.68 eV more. Where the energy is below zero, the defect would form until it had moved the Fermi level.", "At a charge of −2 the defect can capture a hole from the valence-band top, which frees 4.47 eV. Its luminescence isn't settled, since its levels aren't, so these numbers are only for information. The atoms then move, by 7.5 amu^½ Å in mass-weighted distance, and give 2.34 eV to phonons, so the emission peaks at 2.12 eV. Of that relaxation, 0.36 eV is the correction for the cell's size, mostly for the ions' polarisation beyond it. The motion and its forces are only those within the cell. By the forces that set off that motion, the phonons' mean energy is 33 meV, and so the Huang–Rhys factor is 70. That makes the band 0.66 eV wide at half its height in the cold, and 0.87 eV at 300 K. The two states' parabolas cross 0.48 eV up, which is the classical barrier to capture without light. Any error in HSE06's gap passes into these energies. This capture is at the level (−1/−2), 4.47 eV above the valence-band top and 3.12 eV below the conduction-band bottom. That isn't among the levels above, since the state at a charge of −1 misses being stable by 0.02 eV where it comes nearest. In that state, with one unpaired electron and 84% of the atoms' spin on one O, it has 1 F at 2.02 Å and 3 Mg at 2.12 to 2.18 Å, and one F atom has moved 1.1 Å away from it.", "At a charge of +2 and −2 at least one starting structure didn't settle, or rearranged the whole cell, and is left out."], "on_the_method": {"known_error": "This sort of defect wasn't checked systematically, but donors' levels deeper than 0.1 eV were 0.4 eV from measured ones on average, and anion vacancies' 0.6 eV; formation energies were 0.5 eV off for Schottky and Frenkel pairs, nearly all in halides, and a like calculation of neutral oxygen vacancies was 0.8 eV off."}}, "run_times": {"this_property": ["Our DFT code, r²SCAN single point (20 atoms, 72 k-points): 12 s on 4 vCPUs (Intel Xeon).", "Our DFT code, HSE06 single point with band energies (20 atoms, 54 k-points, bands at 1 k-point): 32 s on 16 vCPUs (AMD EPYC).", "Our DFT code, r²SCAN single point with band energies (20 atoms, 160 k-points, bands at 4 k-points): 13 s on 4 vCPUs (Intel Xeon).", "Our DFT code, r²SCAN DFPT Γ-point phonons, permittivity and Born charges with their ground state (20 atoms, 72 k-points, further k-points of its own for the field's response): 29 s on 16 vCPUs (AMD EPYC).", "pydefect, finite-size charge corrections, 18 runs: 2 to 3 s each on 4 vCPUs, summing to 39 s.", "Its runs, timed or not, include those on the perfect crystal, and any on an element, but not those behind its hull of competing phases."]}}